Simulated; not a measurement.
{"formula": "AgI", "space_group": "P6_3mc", "property": "the gap, split-off energies, and Rashba and valley splittings of an insulator", "method": {"name": "a study of the band edges with spin–orbit coupling, starting from the crystal as relaxed in r²SCAN+rVV10", "program": "dft", "settings": {"functional": "r2SCAN"}, "run_in": "r²SCAN with spin–orbit coupling", "as_run": ["The DFT code calculated the crystal again in r²SCAN with spin–orbit coupling, self-consistently and with no atom moved."], "in_general": "The DFT code finds the band edges self-consistently with spin–orbit coupling, on the ground state's structure. A Rashba or other linear coefficient is half the slope at which the spins' branches part, from where time reversal joins them. In r²SCAN, split-off energies lie typically 5% under the measurements in Carrier and Wei (arXiv:cond-mat/0403409). One giant Rashba splitting matches Sakano's photoemission (arXiv:1205.3005). The gaps are too narrow. The DFT code gives the levels and spins. Our own scripts take their differences and slopes, and take the crystal field out of a split-off energy by Hopfield's model."}, "notes": ["The DFT code calculated the crystal again in r²SCAN with spin–orbit coupling, self-consistently and with no atom moved."], "values": {"band_gap_with_spin–orbit_coupling_in_r²SCAN_in_eV": 1.64, "split-off_energy_of_the_valence_edge_in_r²SCAN_in_eV": null, "spin_splitting_at_the_valence_edge_in_r²SCAN_in_meV": 0, "linear_coefficient_of_the_valence_edge's_spin_splitting_in_r²SCAN_in_eV_Å": 0.0, "share_of_Rashba's_pattern_in_the_valence_edge's_spins_in_r²SCAN_in_%": 0, "share_of_the_valence_edge's_spins_on_one_axis_in_r²SCAN_in_%": null, "overall_share_of_the_valence_edge's_spins_on_one_axis_in_r²SCAN_in_%": null, "split-off_energy_of_the_conduction_edge_in_r²SCAN_in_eV": null, "spin_splitting_at_the_conduction_edge_in_r²SCAN_in_meV": 0, "linear_coefficient_of_the_conduction_edge's_spin_splitting_in_r²SCAN_in_eV_Å": 0.03, "share_of_Rashba's_pattern_in_the_conduction_edge's_spins_in_r²SCAN_in_%": 0, "share_of_the_conduction_edge's_spins_on_one_axis_in_r²SCAN_in_%": null, "overall_share_of_the_conduction_edge's_spins_on_one_axis_in_r²SCAN_in_%": null, "valley_splitting_of_the_valence_edge_in_r²SCAN_in_meV": 0}, "structure": {"cell": {"a": 4.605, "c": 7.538}, "sites": [["Ag", "2b", "1/3", "2/3", 0], ["I", "2b", "1/3", "2/3", 0.3742]], "relaxed_in": "r²SCAN+rVV10", "starting_structure": "a measured one from the Crystallography Open Database"}, "notes_on_the_results": {"notes": ["Band gap with the coupling: 1.64 eV, direct, at Γ, against 1.86 eV without it.", "Without the coupling, the valence edge at Γ has three levels within 66 meV. With it, the second pair of levels there lies 44 meV lower than the first, and the third 641 meV lower. The closest fit to one threefold level has a split-off energy of 616 meV. That doesn't count as a value, since without the coupling another level lies 692 meV lower, and the coupling here may be strong enough to mingle the two.", "Without the coupling, the conduction edge isn't a threefold level that lies clear of the other bands, so it gets no split-off energy.", "Spins at the valence edge: the band's two branches lie within 1 meV of each other. Near Γ they have no splitting that is linear in k, or one with a coefficient under 0.05 eV Å.", "Spins at the conduction edge: the band's two branches lie within 1 meV of each other. Near Γ they have no splitting that is linear in k, or one with a coefficient under 0.05 eV Å."]}, "run_times": {"this_calculation": ["r²SCAN single point, 2 runs (4 atoms): 2 s (75 k-points) and 4 s (320 k-points) on 4 vCPUs (AMD EPYC).", "r²SCAN single point with band energies, 2 runs (4 atoms, 75 k-points): 2 s (bands at 3 k-points) and 6 s (bands at 60 k-points) on 4 vCPUs (AMD EPYC).", "r²SCAN+SOC single point with band energies (4 atoms, 75 k-points, with a search for the band edges over many further k-points): 14 s on 16 vCPUs (AMD EPYC).", "Together these used 4.7 vCPU-minutes."]}}